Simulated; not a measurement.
{"formula": "BaFe(BO3)2", "space_group": "P-1", "property": "band gap and magnetic moments under pressure", "method": {"name": "r²SCAN+U (U = 2.5 eV on Fe), from cells of slightly less and more volume with the shape and atoms relaxed, at 0 K", "program": "dft", "known_error": "In our tests of r²SCAN on nine mostly stiff crystals without moments, the gap's dE/d ln V was on average 1.0 eV from the measured one and its dE/dP 7 meV per GPa, though a soft crystal's error per GPa can be many times that, and those tests say nothing of a magnet's slopes."}, "notes": ["The remaining notes are on the crystal's structure and ground state.", "In our tests on oxides, the gap in r²SCAN with a U missed measured ones by 0.5 eV on average, and was about as often too wide as too narrow.", "r²SCAN+U can choose the wrong magnetic order, or give one to a crystal that really has none."], "caution": "Some of these results are doubtful; see the notes after them.", "values": {"gap_slope_with_pressure_meV_per_GPa": 5.2, "gap_slope_with_log_volume_eV": -0.46, "least_direct_gap_slope_with_log_volume_eV": -1.05, "log_moment_slope_with_log_volume": 0.55, "hydrostatic_bulk_modulus_GPa": 88.3}, "structure": {"cell": {"a": 4.835, "b": 4.971, "c": 6.354, "alpha": 91.69, "beta": 111.01, "gamma": 118.51}, "sites": [["Ba", "1a", 0, 0, 0], ["Fe", "1g", 0, 0.5, 0.5], ["B", "2i", 0.4562, 0.2353, 0.6834], ["O", "2i", 0.227, 0.3185, 0.6993], ["O", "2i", 0.2356, 0.5265, 0.3121], ["O", "2i", 0.3978, 0.9462, 0.7082]], "relaxed_in": "r²SCAN+U (U = 2.5 eV on Fe)", "starting_structure": "a calculated one from the Alexandria database"}, "ground_state": {"method": "r²SCAN+U", "program": "dft", "energy_above_hull_meV_per_atom": 85, "band_gap_eV": 0.45, "magnetic_order": "antiferromagnetic", "kind_of_order_is_decided_in_this_method": false}, "notes_on_the_results": {"notes": ["With 2% less and more volume (steps of 0.02 in ln V), and the shape and atoms relaxed, in the same magnetic order, the pressure changes by +1.82 and −1.71 GPa, which is a bulk modulus of 88.3 GPa. Each 1% of volume changes a by 0.16%, b by 0.10% and c by 0.57%, and the angles too.", "The r²SCAN+U gap changes by +11 meV when squeezed and by −7 meV when stretched, so dE/d ln V is −0.46 eV and dE/dP is 5.2 meV per GPa.", "The least direct gap changes by +23 meV when squeezed and by −19 meV when stretched, so its dE/d ln V is −1.05 eV and its dE/dP is 11.9 meV per GPa.", "The integral of the spin density's size, which is 0.46 μB per atom, changes by −1.10% when squeezed and by +1.12% when stretched, so d ln m/d ln V is 0.55.", "A slope of under 1 eV in the volume is within the method's error, so even its sign is unsure.", "The remaining notes are on the crystal's structure and ground state.", "The crystal's relaxation began in space group R-3 with 10 atoms in the primitive cell, and didn't keep that symmetry.", "The magnetic order is undecided, since the states that were compared may fill their orbitals differently.", "Against the structure on which the magnetic orders were first compared, the lowest one's relaxation strains the crystal by up to 3.3% and shifts atoms by up to 0.12 Å."]}, "run_times": {"this_property": ["r²SCAN+U relaxation in a fixed cell, 11 runs (20 atoms, 160 k-points, spin-polarised): from 37 s (2 steps) to 79 s (6 steps) on 16 vCPUs (AMD EPYC), summing to 11 min.", "r²SCAN+U single point with band energies, 3 runs (20 atoms, 160 k-points, bands at 84 k-points, spin-polarised): 20 to 31 s each on 16 vCPUs (AMD EPYC), summing to 74 s.", "Together these used 3.2 vCPU-hours."]}}